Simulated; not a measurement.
{"formula": "InAsSe3", "space_group": "C2/m", "property": "point defect", "of": {"defect": "Ni on As's site"}, "method": {"name": "HSE06 supercell at one k-point, with the atoms held where r²SCAN+rVV10 left them after a search in PBEsol, and corrected for its size", "program": "VASP 6.6.1, with our DFT code for the band gap and the permittivities, and pydefect 0.10.1 for the correction", "known_error": "Twelve levels of V to Ni in five semiconductors, none an oxide or halide, lay 0.2 eV too near the valence band on average and up to 0.75."}, "notes": ["Only the nearest neighbours are listed, so longer bonds may be left out."], "caution": "Some of these results are doubtful; see the notes after them.", "structure": {"cell": {"a": 16.908, "b": 3.679, "c": 10.614, "beta": 117.26}, "sites": [["In", "4i", 0.1568, 0, 0.3894], ["As", "4i", 0.441, 0, 0.2337], ["Se", "4i", 0.1451, 0, 0.9233], ["Se", "4i", 0.3182, 0, 0.4097], ["Se", "4i", 0.4313, 0, 0.8148]], "relaxed_in": "r²SCAN+rVV10", "starting_structure": "a calculated one from the Alexandria database"}, "values": {"host_band_gap_eV": 0.88, "stable_charges": null, "transition_levels": [{"charges": "+3/+1", "above_valence_band_eV": null, "below_conduction_band_eV": null}, {"charges": "+1/-1", "above_valence_band_eV": null, "below_conduction_band_eV": null}]}, "ground_state": {"method": "r²SCAN+rVV10", "program": "our DFT code", "energy_above_hull_meV_per_atom": 102, "magnetic_order": "none"}, "notes_on_the_results": {"notes": ["Charges from +3 to −3 were calculated, in a supercell of 50 atoms whose images lie 10.6 Å apart. There, at one mean-value k-point, away from Γ, VASP relaxed 40 defect structures with PBEsol, and then, with r²SCAN+rVV10, the best at each charge that the defect held. A relaxation stops, often at its first step in the second functional, once it is predicted to gain under 4 meV more in the first or 8 meV in the second, and that gain is counted. One that runs out of steps may have up to 50 meV left. The size correction (after Kumagai and Oba) uses a static permittivity of 5.8 to 12.4 by axis, from our DFT code's perturbation theory with r²SCAN. That functional gives this crystal a direct gap of only 0.45 eV, so the permittivity is a rough one, from a coarse k-mesh that avoids the points of high symmetry.", "VASP then ran HSE06 on six of the defect's structures and on the perfect cell, with the atoms held. Those are the states that were stable in r²SCAN or might become so, with any other spin that lay lowest in PBEsol but that neither of the two could hold, and the hybrid hasn't tested any other charge. The valence-band top is the perfect cell's highest level, moved by r²SCAN's step from its k-point to the true top, and the gap of 0.9 eV is HSE06's by our DFT code.", "As the Fermi level rises through the gap, the defect's charge seems to go from +3 to +1, then −1. (+3/+1) isn't settled, and came out 0.06 eV above the valence-band top and 0.81 eV below the conduction-band bottom. It takes more than one electron at once (negative U), and there the charge +2 lies 0.23 eV higher. (+1/−1) isn't settled: at a charge of 0, a further hole may well be held like the one before it, but this method can't show by how much. Whatever that state's energy, the charges +1 and −1 cross 0.28 eV above the valence-band top and 0.59 eV below the conduction-band bottom, so the acceptor level is at least that deep. The charge of +1 may not be stable at all, since the state at a charge of 0 may lie lower.", "Counting from the valence-band top, the study from r²SCAN+rVV10's energies, in the same gap, has (+3/+1) at 0.02 eV; (+1/0) at 0.07 eV; (0/−1) at 0.22 eV.", "At a charge of −1, with two unpaired electrons and 84% of the atoms' spin on one Ni, it has 4 Se at 2.38 to 2.50 Å, where As had 3 Se at 2.45 Å, and lies 1.0 Å off the site, and one Se atom has moved 1.3 Å towards the defect's site. At a charge of +1, with two unpaired electrons and 79% of the atoms' spin on one Ni, it has 4 Se at 2.27 to 2.50 Å, where As had 3 Se at 2.45 Å, and lies 1.3 Å off the site, and one Se atom has moved 1.5 Å towards the defect's site, and two Se have formed a bond of 2.38 Å. At a charge of +3, it has 4 Se at 2.23 to 2.33 Å, where As had 3 Se at 2.45 Å, and lies 1.4 Å off the site, and 2 Se atoms have moved 1.7 to 2.2 Å off their sites, and two Se have formed a bond of 2.33 Å.", "At a charge of +1, HSE06 leaves a force of 0.7 eV/Å, net of any in the perfect cell, on an atom, so that state might gain up to some tenths of an eV by relaxing.", "Where Ni has a partly filled d or f shell, its levels are less sure, since its structures and spins come from semilocal functionals, and a hybrid too can misplace such a shell. That near the valence-band top, and at so high a charge, (+3/+1) may not lie in the gap at all, given the error of the correction for the cell's size.", "These further numbers aren't settled. By HSE06's own states, at +3, +2, +1, 0, −1 and −2, (0/−1) lies 0.05 eV inside the valence band.", "In r²SCAN another spin lay about as low at a charge of +1 and 0. The hybrid may not have been run with that spin, so such a charge may be more stable than it seems here.", "The remaining notes are on the crystal's structure and ground state.", "In r²SCAN+rVV10, a gap as narrow as this crystal's is often half the real one, or less."]}, "run_times": {"this_property": ["Our DFT code, r²SCAN single point, 2 runs (10 atoms): 11 s (36 k-points) and 21 s (144 k-points) on 4 vCPUs (AMD EPYC).", "Our DFT code, r²SCAN single point with band energies, 2 runs (10 atoms, 81 k-points): 9 s (bands at 52 k-points) and 15 s (bands at 132 k-points) on 16 vCPUs (AMD EPYC).", "Our DFT code, r²SCAN single point with band energies, 3 runs (10 atoms, 81 k-points, bands at 10 k-points): 13 to 17 s each on 4 vCPUs (AMD EPYC), summing to 44 s.", "Our DFT code, HSE06 single point with band energies (10 atoms, 81 k-points, bands at 8 k-points): 4.2 min on 16 vCPUs (AMD EPYC).", "Our DFT code, r²SCAN single point with band energies (10 atoms, 81 k-points, bands at 4 k-points): 19 s on 4 vCPUs (Intel Xeon).", "Our DFT code, r²SCAN DFPT permittivity and Born charges with their ground state (10 atoms, 36 k-points): 2.7 min on 16 vCPUs (AMD EPYC).", "Our DFT code, r²SCAN DFPT Γ-point phonons with their ground state (10 atoms, 36 k-points): 16 min on 16 vCPUs (Intel Xeon).", "pydefect, finite-size charge corrections, 53 runs: 2 to 3 s each on 4 vCPUs, summing to 2.4 min.", "Its runs, timed or not, include those on the perfect crystal, and the semilocal search for the defect's structures."]}}